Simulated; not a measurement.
{"material": "amorphous SiO₂/largely crystalline HfO₂ with an oxide layer of 50% La and 50% Pa", "family": "dipole layers between amorphous silica and largely crystalline hafnia", "design": {"dopant": "La", "codopant": "Pa", "share": 50}, "added_cations_1e14_per_cm2": {"La": 3.63, "Pa": 3.63}, "method": "Learned potentials made this structure. NEP89 quenched the two films, and PET-MAD relaxed them, and then, with every mass set to 25 u, melted the middle of the stack at 5000 K, held it at 3200 K for 4.5 ps, cooled it to 1400 K in 9 ps and then to 100 K, and relaxed it. r²SCAN at 500 eV (PAW, Γ point, dipole correction) then relaxed it for up to 12 steps, towards 0.12 eV/Å. Atoms tagged 0 stayed where the potentials put them, and those tagged 2 moved as one body. The undoped stacks' and crystalline oxides' values were calculated beforehand in the DFT code, with the same PAW files. A threshold shift is the vacuum step of a blank, which is the same stack with a layer of HfO₂, less this stack's.", "check_against_measurements": "This method missed its check: for six elements, differences between mean shifts were 0.32 V off, where 0.25 was allowed and predicting no change gives 0.44. That supports a large change's direction, and not its size. The other quantities are unchecked. No measured shift was compared for Pa.", "limits": "There is no silicon channel, gate metal or fixed charge, and the layer was put at the interface by hand. The potentials have no explicit long-range electrostatics. PET-MAD's energies favour large dipoles more than r²SCAN's do, so it probably exaggerates differences between layers. The slab's free faces can set its gap. The melt's height is fixed by an assumed volume for each oxide, which the added thickness mostly repeats.", "note": "This is one small glass. Its step scatters from glass to glass by 0.6 to 1.2 V, depending on the layer, so only the mean of many is a prediction. A state's shares are as the DFT code divides it among the atoms, and another division would give other shares.", "zero_of_the_shifts": "The blank only adds HfO₂ to HfO₂, which should shift nothing, yet its vacuum step lies 0.26 ± 0.05 V from that of the stack with no layer, for an unknown cause. So the zero of these shifts is unsure by about that much, and those from the blank were mostly more negative than the measured ones.", "threshold_shift_of_all_cells_V": {"mean": -0.387, "standard_error": 0.07, "cells": 128, "mean_from_the_stack_with_no_layer": -0.122}, "r2SCAN": {"vacuum_step_hafnia_less_silica_eV": 0.122, "slab_gap_eV": 3.244, "highest_filled_state_shares": {"Si": 0.0, "O": 0.92, "Hf": 0.03, "Pa": 0.03, "La": 0.01}, "lowest_empty_state_shares": {"Si": 0.0, "O": 0.12, "Hf": 0.02, "Pa": 0.85, "La": 0.0}, "threshold_shift_V": -0.518, "largest_force_left_eV_per_angstrom": 0.065, "dopants": {"La": {"effective_coordination_number": 5.74, "oxygen_bond_angstrom": 2.435, "share_of_its_oxygens_on_Si": 0.71, "share_of_its_oxygens_on_Hf": 0.19}, "Pa": {"effective_coordination_number": 5.02, "oxygen_bond_angstrom": 2.168, "share_of_its_oxygens_on_Si": 0.2, "share_of_its_oxygens_on_Hf": 0.65}}, "Si_O_Si_bridges": 41, "oxygens_on_one_Si": 14, "O_O_bonds": 0}, "structure_from_the_learned_potentials": {"cell_angstrom": [10.5, 10.5, 31.0], "elements": "Si O O Si Si Si Si O O Si Si O Si O O O O O O Si O O Si O O O O Si O Si O Si O O O O O O Si O O O Si O Si O Si Si O Si O Si Si O O Si O O O O O O O Si O Si O O O O O O O O O O Hf O O O O O O Hf Hf O Hf Hf Hf Hf O Hf O O Hf Hf Hf O O O O O O Hf Hf O O O O O O O Hf O O Hf O O O O O Hf O Hf O O O O O O O Hf O Hf O Hf Hf O O O Hf O Hf Hf O Pa O Pa O O O La O O O O La O O La O Pa La O O O O Pa", "tags": "111001111100101010001101100110101000101010111000011100101001101101110101111211211211111112111211211121221121112122111221211122121221121121112211111111111111111111111111", "positions_angstrom": [[0.859, 3.265, 12.961], [4.562, 4.801, 10.626], [3.304, 8.864, 12.246], [3.596, 3.694, 6.776], [5.059, 10.08, 8.596], [4.187, 4.773, 13.929], [3.6, 5.971, 11.198], [9.081, 10.132, 12.666], [10.184, 2.152, 13.072], [1.734, 8.854, 12.743], [6.963, 6.134, 8.363], [6.933, 4.547, 8.654], [9.714, 9.689, 11.23], [4.485, 0.013, 5.385], [5.638, 5.339, 14.447], [4.47, 0.942, 7.9], [2.211, 2.419, 12.855], [0.477, 1.61, 8.043], [4.698, 9.013, 7.448], [1.615, 8.083, 7.235], [3.665, 5.864, 12.83], [10.277, 5.821, 9.518], [4.222, 6.594, 6.729], [0.474, 4.308, 11.734], [8.328, 3.858, 10.725], [10.227, 4.294, 7.385], [6.672, 10.283, 8.762], [4.514, 8.741, 11.199], [4.57, 3.449, 13.02], [5.058, 1.201, 6.382], [8.661, 4.222, 13.655], [3.952, 9.093, 5.984], [9.96, 0.104, 9.889], [4.401, 7.62, 5.448], [2.312, 8.982, 6.025], [0.42, 6.954, 7.162], [4.308, 7.263, 10.597], [8.428, 6.353, 7.661], [4.48, 3.375, 9.821], [5.656, 6.439, 7.471], [0.72, 9.103, 11.504], [4.059, 3.789, 8.323], [3.726, 2.159, 12.332], [3.545, 2.414, 10.711], [7.421, 3.322, 9.557], [4.502, 2.638, 5.932], [7.608, 0.792, 7.863], [0.862, 3.185, 7.86], [8.03, 2.126, 8.735], [7.375, 7.729, 11.124], [0.842, 4.27, 14.219], [0.885, 4.928, 10.296], [9.959, 5.845, 7.901], [2.048, 3.235, 6.76], [8.678, 8.55, 10.678], [10.395, 0.1, 8.297], [6.884, 6.945, 9.772], [1.39, 3.783, 9.287], [3.802, 5.15, 6.127], [4.358, 9.809, 10.002], [4.51, 0.857, 12.731], [8.996, 0.065, 7.434], [8.681, 1.81, 15.049], [6.313, 5.483, 15.986], [0.916, 9.347, 8.036], [8.696, 2.605, 13.614], [5.964, 2.776, 10.119], [6.112, 8.745, 11.659], [6.688, 1.162, 6.547], [2.108, 5.918, 10.647], [2.917, 7.122, 7.643], [7.741, 6.702, 12.309], [3.993, 2.71, 21.397], [1.103, 0.85, 21.43], [6.117, 2.832, 18.033], [6.682, 0.308, 25.615], [0.285, 4.068, 19.206], [7.39, 4.276, 16.062], [8.612, 6.085, 23.974], [10.355, 0.63, 17.207], [6.337, 9.913, 18.955], [9.876, 4.044, 23.233], [8.358, 3.986, 18.823], [10.075, 0.699, 19.379], [8.864, 6.686, 19.791], [0.85, 8.434, 21.129], [2.646, 8.684, 20.413], [5.723, 6.808, 20.738], [0.03, 2.412, 22.223], [5.209, 5.885, 24.484], [9.038, 7.503, 21.748], [5.526, 2.344, 22.703], [3.646, 1.669, 18.464], [3.522, 9.476, 24.442], [7.004, 10.463, 20.721], [10.262, 5.978, 22.676], [7.548, 7.663, 23.268], [7.379, 5.455, 20.679], [4.904, 5.11, 19.789], [6.537, 2.102, 20.873], [6.594, 4.886, 25.458], [4.658, 7.956, 17.107], [0.314, 7.586, 23.738], [5.442, 9.927, 24.424], [3.681, 6.316, 18.156], [6.616, 8.577, 21.53], [7.356, 2.751, 23.525], [6.01, 6.27, 22.705], [10.327, 3.636, 17.11], [1.609, 3.494, 20.906], [1.934, 2.548, 23.359], [10.166, 5.321, 20.779], [2.686, 0.62, 23.187], [6.007, 7.955, 24.594], [2.146, 4.691, 18.191], [0.513, 7.468, 17.466], [1.992, 7.452, 18.825], [6.327, 0.34, 22.807], [4.568, 4.172, 23.461], [10.16, 5.913, 18.463], [3.455, 6.616, 24.986], [2.795, 4.083, 22.488], [4.291, 7.661, 19.632], [1.892, 0.675, 17.35], [8.49, 9.342, 23.886], [9.834, 0.876, 23.33], [9.315, 8.311, 18.316], [8.846, 2.472, 25.564], [5.106, 5.23, 17.031], [1.782, 5.711, 22.952], [4.402, 1.362, 24.011], [1.474, 4.594, 16.195], [8.303, 1.14, 18.625], [8.124, 1.001, 24.445], [6.973, 7.216, 19.049], [10.194, 9.328, 22.531], [8.248, 4.128, 24.659], [9.696, 2.461, 20.441], [3.448, 7.733, 22.082], [3.494, 0.045, 21.4], [2.405, 7.744, 23.742], [1.4, 9.675, 23.49], [6.544, 3.821, 19.739], [2.652, 1.635, 20.212], [1.905, 10.256, 19.177], [6.93, 8.617, 17.365], [7.373, 2.162, 12.833], [3.342, 8.644, 15.48], [3.578, 0.152, 16.279], [8.976, 10.203, 20.882], [1.098, 2.072, 18.874], [6.469, 0.123, 13.726], [0.069, 6.247, 15.885], [1.336, 7.467, 13.466], [3.336, 4.327, 15.177], [7.81, 9.639, 15.765], [6.806, 4.491, 12.241], [7.128, 6.867, 16.08], [2.508, 6.571, 16.411], [9.896, 6.198, 13.736], [2.192, 2.442, 16.308], [4.417, 2.472, 16.63], [10.085, 10.378, 14.92], [1.7, 9.958, 13.925], [5.82, 1.687, 15.514], [1.358, 9.157, 16.491], [5.044, 8.853, 14.541], [8.301, 2.689, 17.116]]}, "structure_after_r2SCAN": {"cell_angstrom": [10.5, 10.5, 31.0], "elements": "Si O O Si Si Si Si O O Si Si O Si O O O O O O Si O O Si O O O O Si O Si O Si O O O O O O Si O O O Si O Si O Si Si O Si O Si Si O O Si O O O O O O O Si O Si O O O O O O O O O O Hf O O O O O O Hf Hf O Hf Hf Hf Hf O Hf O O Hf Hf Hf O O O O O O Hf Hf O O O O O O O Hf O O Hf O O O O O Hf O Hf O O O O O O O Hf O Hf O Hf Hf O O O Hf O Hf Hf O Pa O Pa O O O La O O O O La O O La O Pa La O O O O Pa", "tags": "111001111100101010001101100110101000101010111000011100101001101101110101111211211211111112111211211121221121112122111221211122121221121121112211111111111111111111111111", "positions_angstrom": [[0.829, 3.308, 12.956], [4.569, 4.832, 10.61], [3.304, 8.902, 12.262], [3.596, 3.694, 6.776], [5.059, 10.08, 8.596], [4.109, 4.805, 13.917], [3.584, 5.992, 11.168], [9.087, 10.152, 12.668], [10.136, 2.215, 13.012], [1.732, 8.921, 12.75], [6.963, 6.134, 8.363], [6.933, 4.547, 8.654], [9.716, 9.717, 11.231], [4.485, 0.013, 5.385], [5.54, 5.43, 14.424], [4.47, 0.942, 7.9], [2.178, 2.459, 12.855], [0.477, 1.61, 8.043], [4.698, 9.013, 7.448], [1.615, 8.083, 7.235], [3.557, 5.85, 12.793], [10.264, 5.825, 9.513], [4.222, 6.594, 6.729], [0.504, 4.376, 11.737], [8.315, 3.876, 10.728], [10.227, 4.294, 7.385], [6.672, 10.283, 8.762], [4.51, 8.773, 11.212], [4.536, 3.484, 13.025], [5.058, 1.201, 6.382], [8.611, 4.275, 13.644], [3.952, 9.093, 5.984], [9.956, 0.127, 9.885], [4.401, 7.62, 5.448], [2.312, 8.982, 6.025], [0.42, 6.954, 7.162], [4.316, 7.29, 10.62], [8.428, 6.353, 7.661], [4.48, 3.397, 9.822], [5.656, 6.439, 7.471], [0.736, 9.162, 11.497], [4.059, 3.789, 8.323], [3.692, 2.203, 12.325], [3.516, 2.467, 10.708], [7.419, 3.322, 9.562], [4.502, 2.638, 5.932], [7.608, 0.792, 7.863], [0.862, 3.185, 7.86], [8.03, 2.126, 8.735], [7.376, 7.761, 11.114], [0.781, 4.283, 14.237], [0.891, 4.948, 10.274], [9.959, 5.845, 7.901], [2.048, 3.235, 6.76], [8.69, 8.571, 10.672], [10.395, 0.1, 8.297], [6.885, 6.959, 9.769], [1.39, 3.783, 9.287], [3.802, 5.15, 6.127], [4.346, 9.816, 9.994], [4.472, 0.893, 12.695], [8.996, 0.065, 7.434], [8.657, 1.88, 15.032], [6.184, 5.529, 15.98], [0.916, 9.347, 8.036], [8.662, 2.66, 13.594], [5.955, 2.782, 10.112], [6.115, 8.775, 11.652], [6.688, 1.162, 6.547], [2.118, 5.954, 10.552], [2.917, 7.122, 7.643], [7.737, 6.742, 12.309], [3.821, 2.789, 21.448], [0.955, 0.979, 21.455], [6.043, 2.912, 18.019], [6.512, 0.408, 25.639], [0.167, 4.171, 19.244], [7.251, 4.314, 16.035], [8.442, 6.184, 23.999], [10.216, 0.771, 17.214], [6.268, 9.978, 18.967], [9.706, 4.144, 23.258], [8.255, 4.082, 18.792], [9.934, 0.821, 19.438], [8.75, 6.78, 19.822], [0.666, 8.554, 21.12], [2.486, 8.771, 20.435], [5.602, 6.901, 20.749], [-0.13, 2.514, 22.272], [5.039, 5.984, 24.509], [8.872, 7.59, 21.773], [5.355, 2.452, 22.74], [3.536, 1.789, 18.508], [3.352, 9.575, 24.467], [6.852, 10.571, 20.744], [10.093, 6.073, 22.712], [7.378, 7.762, 23.293], [7.264, 5.54, 20.691], [4.814, 5.195, 19.764], [6.379, 2.214, 20.898], [6.424, 4.985, 25.483], [4.546, 8.051, 17.129], [0.144, 7.685, 23.763], [5.272, 10.026, 24.449], [3.576, 6.408, 18.182], [6.475, 8.672, 21.531], [7.186, 2.85, 23.55], [5.845, 6.369, 22.715], [10.213, 3.729, 17.125], [1.478, 3.618, 20.919], [1.764, 2.647, 23.384], [10.025, 5.422, 20.805], [2.516, 0.719, 23.212], [5.837, 8.055, 24.619], [2.031, 4.805, 18.207], [0.41, 7.525, 17.463], [1.877, 7.546, 18.836], [6.157, 0.44, 22.832], [4.398, 4.271, 23.486], [10.066, 6.022, 18.496], [3.285, 6.715, 25.011], [2.625, 4.182, 22.522], [4.158, 7.742, 19.667], [1.746, 0.791, 17.395], [8.32, 9.441, 23.91], [9.664, 0.976, 23.354], [9.163, 8.383, 18.267], [8.676, 2.571, 25.588], [4.971, 5.263, 17.017], [1.612, 5.81, 22.977], [4.232, 1.461, 24.036], [1.394, 4.651, 16.218], [8.186, 1.285, 18.672], [7.954, 1.1, 24.47], [6.868, 7.307, 19.053], [10.027, 9.422, 22.573], [8.078, 4.227, 24.684], [9.564, 2.588, 20.474], [3.263, 7.831, 22.102], [3.325, 0.122, 21.423], [2.235, 7.843, 23.767], [1.23, 9.774, 23.515], [6.453, 3.905, 19.733], [2.515, 1.739, 20.238], [1.762, 10.371, 19.213], [6.876, 8.674, 17.387], [7.333, 2.214, 12.822], [3.242, 8.767, 15.547], [3.46, 0.28, 16.347], [8.819, 10.318, 20.911], [0.963, 2.176, 18.906], [6.415, 0.199, 13.768], [-0.025, 6.307, 15.876], [1.324, 7.545, 13.485], [3.263, 4.374, 15.172], [7.775, 9.68, 15.761], [6.762, 4.533, 12.226], [6.984, 6.916, 16.132], [2.395, 6.691, 16.431], [9.894, 6.244, 13.692], [2.12, 2.56, 16.387], [4.339, 2.525, 16.677], [9.998, 10.385, 14.961], [1.681, 10.015, 13.946], [5.755, 1.75, 15.555], [1.247, 9.272, 16.531], [4.954, 9.016, 14.627], [8.223, 2.773, 17.102]]}, "run_times": ["melt and quench of 2 cells with the learned potential PET-MAD, 64 runs (168 atoms): 1,933 to 6,230 s each on 4 vCPUs (AMD EPYC, Intel Xeon).", "r²SCAN relaxation, 128 runs (168 atoms): 371 to 2,107 s each on 16 vCPUs (AMD EPYC, Intel Xeon).", "HSE06 single point, 4 runs (168 atoms): 621 to 896 s each on 16 vCPUs (AMD EPYC, Intel Xeon)."]}